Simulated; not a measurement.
{"formula": "Cu2MgSiS4", "space_group": "I-42m", "property": "point defect", "of": {"defect": "Al on Mg's site"}, "method": {"name": "DD-RSH-CAM supercell at one k-point, with the atoms held where r²SCAN left them after a search in PBEsol, and corrected for its size", "program": "VASP 6.6.1, with our DFT code for the band gap and the permittivities, and pydefect 0.10.1 for the correction", "known_error": "Seventeen donors' levels were 0.19 eV from measured ones on average, but the six deeper than 0.1 eV were 0.4 off and the worst 1.7."}, "notes": ["Charges from +1 to −1 were calculated, in a supercell of 48 atoms whose images lie 9.9 Å apart. There, at one mean-value k-point, away from Γ, VASP relaxed eleven defect structures with PBEsol, and then, with r²SCAN, the best at each charge that the defect held. A relaxation stops, often at its first step in the second functional, once it is predicted to gain under 4 meV more in the first or 8 meV in the second, and that gain is counted. One that runs out of steps may have up to 50 meV left. The size correction (after Kumagai and Oba) uses a static permittivity of 8.2.", "Only the nearest neighbours are listed, so longer bonds may be left out.", "The remaining notes are on the crystal's structure and ground state.", "r²SCAN puts Cu's and Ag's filled d levels too high, so such a compound's gap is typically 0.6 to 1.1 eV too narrow, and can close."], "caution": "Some of these results are doubtful; see the notes after them.", "values": {"host_band_gap_eV": 3.74, "stable_charges": [1, 0, -1], "further_charges_may_be_stable": true, "transition_levels": [{"charges": "+1/0", "above_valence_band_eV": 2.92, "below_conduction_band_eV": 0.82}, {"charges": "0/-1", "above_valence_band_eV": 3.44, "below_conduction_band_eV": 0.31}]}, "structure": {"cell": {"a": 5.391, "c": 10.228}, "sites": [["Cu", "4d", 0, 0.5, 0.25], ["Mg", "2a", 0, 0, 0], ["Si", "2b", 0, 0, 0.5], ["S", "8i", 0.2249, 0.2249, 0.3742]], "relaxed_in": "r²SCAN", "starting_structure": "a calculated one from the Open Quantum Materials Database"}, "ground_state": {"method": "r²SCAN", "program": "our DFT code", "energy_above_hull_meV_per_atom": 3, "magnetic_order": "none"}, "notes_on_the_results": {"notes": ["VASP then ran DD-RSH-CAM on four of the defect's structures and on the perfect cell, with the atoms held. Those are the states that were stable in r²SCAN or might become so, and the hybrid hasn't tested any other charge. The valence-band top is the perfect cell's highest level, moved by r²SCAN's step from its k-point to the true top, and the gap of 3.7 eV is DD-RSH-CAM's by our DFT code. DD-RSH-CAM's share of exact exchange falls from 100% at short range to 16% at long range, which is the inverse of the crystal's electronic permittivity, and is half way between at 0.4 Å. In our tests DD-RSH-CAM gives Cu₂O its measured gap, but makes those of CuCl, CuBr and CuI 0.5 to 0.8 eV too wide.", "As the Fermi level rises through the gap, the defect's charge goes from +1 to 0, then −1. (+1/0) lies 2.92 eV above the valence-band top and 0.82 eV below the conduction-band bottom. (0/−1) lies 3.44 eV above the valence-band top and 0.31 eV below the conduction-band bottom.", "Counting from the valence-band top, the study from r²SCAN's energies, in HSE06's gap of 3.0 eV, has (+1/0) at 2.29 eV. That puts (+1/0) 0.69 eV below HSE06's conduction-band bottom. That study's energy at a charge of 0 isn't plain r²SCAN's, whose self-interaction tends to spread a carrier. The trapped electron's energy is taken from its orbital, as calculated in the same structure without that carrier. Not all of that study's levels are settled.", "At a charge of +1, it has 4 S at 2.32 Å, where Mg had 4 S at 2.46 Å. At a charge of 0, with one unpaired electron and 61% of the atoms' spin on one Al and two Si, it has 4 S at 2.30 to 2.38 Å, where Mg had 4 S at 2.46 Å. At a charge of −1, it has 3 S at 2.43 Å and 2 Cu at 2.61 Å, where Mg had 4 S at 2.46 Å (of which 1 S is now 3.32 Å away), and lies 1.0 Å off the site.", "With self-interaction taken out, the study in r²SCAN traps an electron 0.69 eV from the conduction-band bottom, at a charge of 0. Methods can differ by half an eV or more on such a carrier, even on one structure.", "No starting structure put a second electron into the first one's distortion, so a state with two may lie lower than any here, which would deepen its level or add one."]}, "run_times": {"this_property": ["Our DFT code, r²SCAN DFPT permittivity and Born charges with their ground state (8 atoms, 5×5×5 k-mesh, further k-points of its own for the field's response): 10 s on 16 vCPUs (AMD EPYC).", "Our DFT code, RPA@r²SCAN dielectric matrix at one q-point with its ground state (8 atoms, 4 k-points, 1,334 empty bands, 150 eV screening cutoff): 20 s on 16 vCPUs (Intel Xeon).", "Our DFT code, DD-RSH-CAM single point (8 atoms, 75 k-points): 15 s on 16 vCPUs (Intel Xeon).", "Our DFT code, DD-RSH-CAM's screened stand-in single point with band energies (8 atoms, 75 k-points, bands at 4 k-points): 39 s on 16 vCPUs (AMD EPYC).", "Our DFT code, r²SCAN single point (8 atoms, 75 k-points): 7 s on 4 vCPUs (Intel Xeon).", "Our DFT code, HSE06 single point with band energies (8 atoms, 75 k-points, bands at 4 k-points): 22 s on 16 vCPUs (Intel Xeon).", "Our DFT code, r²SCAN single point with band energies (8 atoms, 147 k-points, bands at 4 k-points): 7 s on 4 vCPUs (Intel Xeon).", "Our DFT code, r²SCAN DFPT Γ-point phonons, permittivity and Born charges with their ground state (8 atoms, 5×5×5 k-mesh, further k-points of its own for the field's response): 21 s on 16 vCPUs (AMD EPYC).", "pydefect, finite-size charge corrections, 18 runs: 2 to 3 s each on 4 vCPUs, summing to 45 s.", "Its runs, timed or not, include those on the perfect crystal, and the semilocal search for the defect's structures."]}}